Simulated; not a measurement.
{"formula": "Sc4In3Al", "space_group": "P4/mmm", "property": "surface energy and work function", "of": {"face": "(0 0 1)", "terminations": ["Sc, with Al at 2.00 Å beneath it as cut", "In, with Sc at 2.20 Å, In at 4.41 Å, Sc at 6.62 Å and In at 8.81 Å beneath it as cut"]}, "method": {"name": "r²SCAN on a slab", "program": "dft", "known_error": "In our r²SCAN tests on four faces of Fe and Ni, work functions were 0.25 to 1.0 eV too low, and Fe's mean surface energy matched measurement; other magnets' are untested."}, "notes": ["The slab was started in the crystal's magnetic order, and no other was tried at the face.", "The surface stress is rough: in our test on one face of a metal, it went from 0.8 to 1.9 N/m with the mesh and the thickness.", "The moments are sizes, for each element's outermost atoms, however deep those lie. Each is within a sphere whose radius is about 0.4 of its atom's shortest bond, so a change in that bond at the face changes the value by that alone.", "The cut breaks 40.1 Sc–In (3.16 Å) bonds per nm², for the two new faces together.", "The slab's two sides differ, so its energy and stress are their means, and any pair of numbers is in the order of the terminations.", "The slab is bare and stoichiometric. A learned potential (PET-OMat) chose its cut and starting positions, from which r²SCAN relaxed it, with its middle held. A reconstruction may have been missed, and no other thickness was tried.", "The remaining notes are on the crystal's structure and ground state.", "r²SCAN can give a metal moments that are too large, or that the real one lacks, and can choose the wrong order."], "caution": "The crystal's structure or ground state is in some doubt; see the notes after the results.", "values": {"mean_surface_energy_J_per_m2": 1.54, "work_function_eV": [3.7, 4.12], "mean_tensile_surface_stress_averaged_over_directions_N_per_m": 0.4, "outer_atoms_move_out_from_slab_middle_A": [{"Sc": -0.08}, {"In": -0.06}], "moment_within_spheres_of_topmost_atoms_μB": [{"Sc": 0.53}, {"Sc": 0.44}], "their_moment_within_spheres_in_the_crystal_μB": [{"Sc": 0.27}, {"Sc": 0.41}]}, "structure": {"cell": {"a": 3.157, "c": 17.278}, "sites": [["Sc", "2g", 0, 0, 0.128], ["Sc", "2g", 0, 0, 0.3845], ["In", "1c", 0.5, 0.5, 0], ["In", "2h", 0.5, 0.5, 0.2551], ["Al", "1d", 0.5, 0.5, 0.5]], "relaxed_in": "r²SCAN", "starting_structure": "a calculated one from the Alexandria database", "slab": {"atoms": 8, "thickness_A": 17.3, "surface_cell": {"a": 3.16, "b": 3.16, "gamma": 90.0}}}, "ground_state": {"method": "r²SCAN", "program": "dft", "energy_above_hull_meV_per_atom": 6, "magnetic_order": "antiferromagnetic", "kind_of_order_is_decided_in_this_method": false}, "notes_on_the_results": {"notes": ["The remaining notes are on the crystal's structure and ground state.", "The magnetic order is undecided, since the lowest states are too close to rank with confidence."]}, "run_times": {"this_property": ["The learned potential PET-OMat, first guess at the structure, which DFT may not use (8 atoms): 11 s on 4 vCPUs (AMD EPYC).", "The learned potential PET-OMat, screening and relaxations of candidate slabs, 4 runs (at most 96 atoms): from 20 s (1 face) to 2.3 min (15 faces) on 16 vCPUs (AMD EPYC), summing to 3.6 min.", "r²SCAN relaxation in a fixed cell, 5 runs (spin-polarised, cell with vacuum): from 22 s (8 atoms, 144 k-points, 4 steps) to 7.6 min (32 atoms, 36 k-points, 5 steps) on 16 vCPUs, summing to 17 min.", "r²SCAN single point, 7 runs (spin-polarised): from 30 s (8 atoms, 1,296 k-points) to 9.5 min (32 atoms, 72 k-points, cell with vacuum) on 16 vCPUs, summing to 21 min.", "r²SCAN single point (8 atoms, 324 k-points, spin-polarised, cell with vacuum): 2.1 min on 4 vCPUs (Intel Xeon).", "Together these used 11 vCPU-hours.", "These runs were for 5 cuts of its faces together."]}}